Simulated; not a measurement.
{"formula": "Sr2AgSn6", "space_group": "Amm2", "property": "relaxed structure and formation energy", "method": {"name": "r²SCAN", "program": "dft", "known_error": "On alloys and other crystals with few anions or none in our tests, it missed measured formation enthalpies by 0.05 eV per atom and volumes by 1.5% on average. Its competing phases and elements may have used any of our builds. Put on one zero, their energies agreed within 0.13 meV per atom in nine of ten, but about one magnetic run in fifty ended in another state."}, "notes": ["A learned potential took the relaxation's first steps, and DFT finished it. No distortion of lower symmetry was looked for, except any that an order of spins or orbitals brings, so the crystal may be unstable against one.", "The values with spin–orbit coupling rest on a further run, with no atom moved. All the others leave it out.", "The hull is built from a list of measured and predicted phases of these elements, in the same method. Most of those were relaxed by a learned potential and then loosely by DFT, which in a few left the potential's cell as it was.", "In our tests the cohesive energies of 22 transition metals missed by 0.4 eV per atom on average, and a compound carries its elements' errors in proportion.", "The states at the Fermi level are averaged over about 0.1 eV.", "A label such as Sr1 counts that element's sites, in the structure's order.", "The formation energy is relative to fcc Sr (ferromagnetic in r²SCAN, unlike the real metal; the moments lower that metal by about 8 meV per Sr atom), fcc Ag and grey Sn.", "Our list of phases has no other structure of this formula, so none was compared.", "r²SCAN puts grey tin, the reference for Sn, about 0.1 eV per atom too far below white tin, the metal (against the real difference in Mehl et al., arXiv:2010.07168). So a metal's formation energy can be about 0.1 eV too high for each Sn atom, as our fit to measured intermetallics also finds, with a wide scatter. That changes its energy above the hull only where elemental Sn is a competing phase."], "values": {"formation_energy_eV_per_atom": -0.353, "energy_above_hull_meV_per_atom": 55, "cohesive_energy_eV_per_atom": 3.24, "band_gap_eV": 0.0, "states_at_fermi_level_per_eV_per_atom": 0.37, "unenhanced_sommerfeld_coefficient_mJ_per_K2_per_mol_of_atoms": 0.87, "density_g_per_cm3": 6.24, "volume_Å3_per_atom": 29.45, "magnetic_order": "none", "formation_energy_with_spin_orbit_eV_per_atom": -0.354, "band_gap_with_spin_orbit_eV": 0.0, "states_at_fermi_level_with_spin_orbit_per_eV_per_atom": 0.37, "dimensions_of_bonding": 3, "is_polar": true, "nearest_neighbours_Å": {"Ag–Sn": 2.69, "Sn–Sn": 2.85, "Sr–Sn": 3.41}, "neighbours": {"Sr1": "10 Sn at 3.50 to 3.82 Å and 4 Ag at 3.51 Å", "Sr2": "10 Sn at 3.41 to 3.63 Å", "Ag": "5 Sn (1 at 2.69, 2 at 2.80 and 2 at 2.82 Å) and 4 Sr at 3.51 Å", "Sn1 and Sn3": "2 Ag at 2.80 to 2.82 Å, 5 Sn (1 at 2.88 and 4 at 3.24 Å) and 2 Sr at 3.74 to 3.79 Å", "Sn2 and Sn4": "5 Sn (1 at 2.88 and 4 at 3.24 Å) and 2 Sr at 3.50 to 3.51 Å", "Sn5": "1 Ag at 2.69 Å, 2 Sn at 2.85 Å and 6 Sr (4 at 3.50 and 2 at 3.63 Å)", "Sn6": "2 Sn at 2.85 Å (106° apart) and 6 Sr (4 at 3.41 and 2 at 3.82 Å)"}, "lowest_mixture_of_other_formulas": [{"formula": "SrSn2", "space_group": "P6_3mc", "share_of_atoms": 0.5, "formation_energy_eV_per_atom": -0.604, "structure_is_by_analogy": true}, {"formula": "SrAg2Sn2", "space_group": "I4/mmm", "share_of_atoms": 0.278, "formation_energy_eV_per_atom": -0.381, "structure_is_from": "the Materials Project"}, {"formula": "Sn", "share_of_atoms": 0.222}], "energy_above_that_mixture_meV_per_atom": 55}, "structure": {"cell": {"a": 4.624, "b": 4.53, "c": 25.305}, "sites": [["Sr", "2a", 0, 0, 0], ["Sr", "2a", 0, 0, 0.3368], ["Ag", "2b", 0.5, 0, 0.554], ["Sn", "2a", 0, 0, 0.6177], ["Sn", "2a", 0, 0, 0.7314], ["Sn", "2b", 0.5, 0, 0.1188], ["Sn", "2b", 0.5, 0, 0.2325], ["Sn", "2b", 0.5, 0, 0.4477], ["Sn", "2b", 0.5, 0, 0.8796]], "relaxed_in": "r²SCAN", "before_relaxation": {"source": "a calculated one from the Alexandria database", "space_group": "Amm2", "cell": {"a": 4.68, "b": 4.535, "c": 25.262}, "sites": [["Sr", "2a", 0, 0, 0], ["Sr", "2a", 0, 0, 0.3399], ["Ag", "2b", 0.5, 0, 0.5545], ["Sn", "2a", 0, 0, 0.6192], ["Sn", "2a", 0, 0, 0.7347], ["Sn", "2b", 0.5, 0, 0.122], ["Sn", "2b", 0.5, 0, 0.2372], ["Sn", "2b", 0.5, 0, 0.4472], ["Sn", "2b", 0.5, 0, 0.8767]]}}, "notes_on_the_results": {"notes": ["No moments survive from a start with parallel spins."]}, "run_times": {"relaxation_and_ground_state": ["The learned potential PET-MAD, first guess at the structure, which DFT may not use (9 atoms): 11 s on 4 vCPUs (AMD EPYC).", "r²SCAN single point, 4 runs (9 atoms): from 13 s (160 k-points, light settings) to 36 s (432 k-points) on 4 vCPUs (AMD EPYC), summing to 87 s.", "r²SCAN relaxation, 2 runs (9 atoms): 14 s (160 k-points, 5 steps) and 23 s (432 k-points, 4 steps) on 16 vCPUs (AMD EPYC).", "r²SCAN single point with band energies (9 atoms, 243 k-points, bands at 152 k-points): 21 s on 16 vCPUs (AMD EPYC).", "r²SCAN single point with density of states (9 atoms, 100 k-points, 800-point k-mesh for the density of states): 17 s on 16 vCPUs (AMD EPYC).", "r²SCAN+SOC single point with density of states (9 atoms, 100 k-points, 800-point k-mesh for the density of states): 59 s on 16 vCPUs (AMD EPYC).", "Together these used 42 vCPU-minutes."]}}